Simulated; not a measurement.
{"film": "W", "face": "W(110)", "precursor": "WH2Cp2", "co_reactants": ["HI", "H2"], "abbreviations": {"CpH": "cyclopentadiene, C5H6", "Cp": "cyclopentadienyl, C5H5"}, "about": "A calculated cycle of thermal atomic layer deposition (ALD), in growth on one face of the film itself, so it says nothing of nucleation on another material. Its values are calculated, and use a measurement only where they say so. The precursor and the process may never have been tried, and volatility wasn't calculated. * marks an adsorbed species, (g) a gas and (s) a solid. Formulas show which atoms are joined, and no multiple bonds.", "caveat": "In rev-vdW-DF2's tests of this slab with Cl, CO and an adatom, a finer k-mesh than the energies' moved an energy of adsorption by up to 0.04 eV (2.1%), a wider cell (where the site was the same) by 0.010 eV (0.5%), and more held layers by 0.02 eV (0.8%), where the percentages are of those energies' mean size.", "series": ["Thermal ALD on W(110) with HI and then H2, in which the metal's precursor changes", "Thermal ALD on W(110) from WH2Cp2, in which the co-reactant changes", "Thermal ALD from WH2Cp2 and HI and then H2, in which the film or its face changes"], "conditions": "WH2Cp2 at 10 Pa for 2 s, then HI at 100 Pa for 10 s, then H2 at 100 Pa for 10 s, each followed by 5 s in vacuum.", "method": {"slab": "The slab was cut from the crystal at rev-vdW-DF2's lattice (a = 3.172 Å), and is 6.7 Å thick, with its lowest 50% of atoms held.", "dft": "Plane-wave PAW DFT in our DFT code. Each adsorbed fragment and each step was calculated alone on a slab about 11 to 14 Å wide. Learned potentials proposed poses and paths, and rev-vdW-DF2 gave the structures and the adsorbates' harmonic vibrations. r²SCAN+rVV10, optB88-vdW and RPBE are single points on those. optB88-vdW is close kin to rev-vdW-DF2, so their agreement shows little. RPBE has no dispersion, and can leave a molecule unbound on those structures, which acts as a false barrier to its landing, so its kinetics means little for bulky precursors.", "network": "The steps were listed by rule: the loss of each ligand, the scissions of small fragments, chosen transfers of H and of ligands, and the ways to volatile products. A step outside that list may be faster. A metal complex or silane that any of our cycles doses is taken only in the pose in which it lands, even where a step makes it on the face. Some have a form that is lower by 0.2 to about 2 eV, so such a step can be far too slow. A larger ligand breaks down only by the one or two routes that a rough search with the learned potential PET-MAD found easiest, and takes H in one order. That choice matters: for one Ru precursor, adding other cycles' carbon fragments cut the growth 7 to 600 times, and the precursor's own deposition thousands of times.", "rates": "Harmonic transition-state theory, on the adsorbates' own modes less a saddle's lowest, with those under 50 cm⁻¹ raised to that, and ideal gases with their full entropy. There's no tunnelling, and equivalent paths count once. Diffusion and a molecule's landing in its adsorbed state are assumed to have no barrier. An atom joins or leaves a solid, with no barrier, as a bare adatom. On a flat face a lone one usually lies well above the solid, so the last ligand may leave more easily at a real step or island. A metal atom can also do so with one of the face's O, as at a kink, and in a further run with one halogen. Either can give etching, which may or may not be real. Where DFT's layers of a compound film's own elements, or of Al or Zn, gather into islands, atoms also pass straight between those and the solids, which can speed etching as well as growth, though a step's values are a lone adatom's. Other atoms first have to leave theirs.", "simulation": "Our own mean-field rate equations, with 15 sites a nm² and nothing fitted to measurements, ran from the clean face for up to 100 cycles. Residues can go on building up for thousands, so even a growth that isn't marked as still changing may later fall, or stop. By-products never return, one with a metal, Si or B but no C or H leaves no faster than its vapour pressure in that functional allows (where it isn't also a reactant, and the calculated solids and 100 Pa of O2 can make it up; RPBE's is often many powers of ten above the others', and can give false etching), and the face keeps its structure. In a cycle, residues stay on top and block the face, and a solid that their chemical potentials favour is only noted. The precursor was also run by itself, on the steps that all its cycles on this face share, and once more with its metal's carbides, nitrides, oxides and phosphides free to grow and one atomic layer of the film within reach. Any carbon of its own can also become graphite, with no barrier, in a third such run, and in no other. In those three its own O, and its N except on a nitride, are crowded as its other fragments are. No other solid has a surface of its own, so the model can miss the growth of an oxide that ends a real window. The cycles ended sooner only where they repeated exactly, or were very slow to integrate. Any others are marked as still changing if their deposit varied by over 5% plus 0.005 atoms a nm² in the last 30, unless they swing. A swing's mean can depend on the time steps. Bare foreign adatoms that are under 1e-20 a site name no solid, unless the face also holds islands of them, or bare carbon chains. A gas whose solids weren't calculated is assumed to have another halide's vapour pressure: WI3 takes WCl3's and WI4 takes WCl4's. In rev-vdW-DF2 at 300 °C, 37 pairs of one metal's like chlorides, bromides and iodides, of which at least one was under 100 Pa, differed by a mean 0.8 powers of ten (6% of the free energy of vaporisation), and Mo's and Rh's fluorides by up to 4.", "crowding": "A fragment's binding weakens as in DFT's layers of it, or of one with the same two or more atoms other than H, and steeply beyond the densest, which a small cell can make too sharp for a large ligand. Any other, and NH3, is raised by the layer's spreading pressure times its van der Waals footprint, and if it's volatile by at most its binding. Any attraction in DFT's layers is left out, unless single atoms gather into islands. A gas with a calculated vapour pressure counts as volatile above 1e-4 Pa, a sharp switch that can itself start or stop the growth. Only this cycle's own layers lend their curves, so another cycle on this face may crowd the same fragment differently. A molecule that may lie on top of the layer takes almost no room, so one that evaporates slowly can pile up past a layer. A metal complex's saddle is raised as its reactants are, and any other by the mean of its two sides. There are no hydrogen bonds between unlike species, so NH3 and H2O are hindered too much. In 5678 of our rev-vdW-DF2 calculations of a fragment or a saddle in a layer of another, made after this rule was chosen, the mean rise was 0.52 eV, and 0.80 eV by this rule, whose mean error was 0.50 eV (77% of the rises' mean size). 40% of those layers were of O, CO, Cl or F, and 75% on pure metals. A full layer can jam, since a step's products need their whole size in it, which can give a false lack of growth. Growth can be very sensitive to those sizes: making one residue 7% smaller cut one cycle's a hundredfold, and giving fragments that differ only in H their own sizes, in place of one, moved some onsets by over 200 K, in several functionals alike. The model also assumes that H crowds only H, that bare metal atoms crowd only each other, that a co-reactant's own O, N, halogen, Si, B, Al or Zn species crowd only each other (but for O beside a halide or oxide precursor), and that all the rest crowd each other. In DFT's layers those groups do crowd each other. The assumption stands in for a real layer's defects and for reactions on top of it, so the groups' amounts can add up to more than a real face holds. One further run has a single group. Where a layer was calculated in two cells, and its lone fragment binds more strongly in the wider one than in the narrower, that gain is left out, as is any smaller repulsion."}, "checks_against_measurements": ["This model missed our pass mark against published processes (70% of each outcome right, and temperatures within 50 K, better than guessing their median and 75% in order). So did an earlier version, whose cases guided its changes. It ran at its own doses, on flat faces, and is fitted to no case, but wasn't built blind to any. Growth counted, self-limited or not, at any temperature that the paper tried, unless one foreign solid stayed favoured. The figures are rev-vdW-DF2's. Its new cases are too few for a pass. Of 6 processes that grew the metal, it grew it in 3, but all of those are just old cases with one more dose. In 6 that grew an oxide or a nitride, it grew no metal, but nothing else either. For 7 precursors, its temperatures of decomposition were a mean 219 K from the published ones (42% of the absolute temperature; +162 K with its sign), or 120 K (23%; +40 K) if their carbon can become graphite, against 85 K for guessing their median. Many of the published ones are only upper bounds, and one is disputed. On the old cases, which are no test of the changes, it grew the metal in 19 of the 24 that did (RPBE in 4, and rev-vdW-DF2 in 2 if every adsorbate crowds every other), and wrongly in 3 of the 11 that didn't. It was off by 78 K (16%; +58 K) in 18 lowest reported temperatures of growth, against 47 K for guessing, and by 267 K (50%; +255 K) in 8 of decomposition, or 126 K (24%; +37 K) with graphite, against 86 K. Temperatures outside 50 to 650 °C count as those ends, and without graphite 9 of the 15 precursors didn't decompose below 650 °C. Most of the processes that grew the metal burn the ligands of Ru, Rh or Ir, and none confirms the model's growth from a chloride, or of a silicide or an aluminide.", "The model also missed our pass mark on published processes for Co, Cu, Ni, Pt, W and four nitrides, with no silicide or aluminide among them. They were listed beforehand, but the model was then changed after runs on closely related cycles, and a few weren't calculated. In rev-vdW-DF2 it grew the metal in 13 of 15 that did (7 if every adsorbate crowds every other, and 4 in RPBE), though two of those were only a Cu precursor's own decomposition. The count stayed at 13 until more of nitrogen's steps were added, which made it 14, but that came after these results had been seen, so the gain is no test. It grew the metal in just 2 of 12 more that had been set aside as poorer tests. It grew a conducting nitride in 2 of 10 that did, and only from 450 °C. Of 28 that gave an oxide, another nitride or nothing, it wrongly grew the conductor in 11 (4 with that crowding), and nothing in 14. With O₂ or O₃ as the only co-reactant, all 12 processes of Co, Cu, Ni and W really gave oxides, but it gave the metal in 7. It was off by a mean 122 K (23% of the absolute temperature; +89 K with its sign) in 11 lowest reported temperatures of growth, most of all on the nitrides, against 79 K for guessing their median. In 11 temperatures of decomposition, many only bounds and none on Cu or Ni, it was off by 264 K (51%; +264 K), or 135 K (26%; +84 K) with graphite, against 66 K. Those figures count as 650 °C the 2 that didn't grow below that, and the 7 that didn't decompose (1 with graphite).", "Against the tabulated enthalpies of 26 whole reactions of 12 precursors (halides, carbonyls and RuO₄), for each molecule of precursor, the mean absolute error was 1.57 eV (47% of the mean size) in rev-vdW-DF2, 1.59 (47%) in r²SCAN+rVV10, 1.94 (57%) in optB88-vdW and 1.76 (52%) in RPBE. Every one was too far uphill in every method, so the methods' spread doesn't show this error. VASP repeated three of them in all but RPBE, and was a further 0.05 to 0.36 eV uphill (2% to 13% of the error). In rev-vdW-DF2, 93 differences between them of over 0.3 eV (5.1 on average) were 15% off, and 95% had the right sign. So rev-vdW-DF2 missed our pass mark (0.5 eV and 15%). For 3 that burn two precursors' ligands, the mean absolute error was 5.53 eV (8.9% of the mean size) in rev-vdW-DF2, 4.46 (7.1%) in r²SCAN+rVV10, 5.67 (9.1%) in optB88-vdW and 4.88 (7.8%) in RPBE. So rev-vdW-DF2 missed our pass mark (the same).", "Against 15 barriers of small molecules on Ru, Rh, Ir and NiAl, derived from measurements (three are those of functionals that match molecular beams, one of them RPBE), the mean absolute error was 0.41 eV (46% of the mean size) in rev-vdW-DF2, 0.50 (55%) in r²SCAN+rVV10, 0.35 (39%) in optB88-vdW and 0.16 (18%) in RPBE. On average rev-vdW-DF2 put the 7 from the gas 0.56 eV (77%) too low, the 5 splittings on the surface 0.29 eV (31%) too low and the 3 recombinations 0.28 eV (22%) too high. In rev-vdW-DF2, 29 differences between them of over 0.2 eV (0.87 on average) were 58% off, and 86% had the right sign. So rev-vdW-DF2 missed our pass mark (0.2 eV and 25%, with differences under 50% off and 85% right in sign). RPBE met it. Trends between faces are barely tested. No measured case had a halogen, a precursor or a large ligand, or was on Mo or a silicide.", "Against 9 binding energies of H, O and small molecules on Ru, Rh and Ir, derived from measurements, the mean absolute error was 0.33 eV (29% of the mean size) in rev-vdW-DF2, 0.49 (43%) in r²SCAN+rVV10, 0.33 (29%) in optB88-vdW and 0.29 (25%) in RPBE. In rev-vdW-DF2, all of them were too strong. RPBE's error is mostly that of NH₃ and two alkanes, which it binds too weakly or not at all. In rev-vdW-DF2, 7 differences between them of over 0.2 eV (0.61 on average) were 25% off, and 100% had the right sign. So rev-vdW-DF2 missed our pass mark (0.2 eV and 25%, with differences under 50% off and 85% right in sign). Trends between faces are barely tested. No measured case had a halogen, a precursor or a large ligand, or was on Mo or a compound."], "this_network": {"fragments": 57, "steps": {"with a saddle": 72, "with no saddle on their lowest proposed path": 3, "with an estimated top": 1, "dropped, since a fragment of theirs falls apart by itself": 1, "left out for want of a value": 2}, "layers": 9, "left_out": ["WH* + H* → W* + H2*", "WH2* + H* → WH* + H2*"]}, "how_steps_are_given": "Each functional's list is the reaction energy and the barrier (electronic, in eV), and log10 of the rate constant per second at 200, 300 and 400 °C. All are for the bare face, and count from reactants that lie apart, so crowding changes them. A rate is the constant times each reactant's coverage, and a landing's is for one site at its dose's pressure. The bonds and the prefactor are rev-vdW-DF2's, and the prefactor goes with the electronic barrier at 300 °C. The lists of fastest steps rank only scissions, chosen transfers and desorption, and not additions or most other reverse steps, which may be faster.", "cycle": {"simulation": "rev-vdW-DF2's at 400 °C", "outcome": "no growth of W, with solid WC favoured", "route": "A closed route for one unit of film, which doesn't run at any useful rate. It's pieced together from the commonest steps in any of that simulation's cycles, with a preference for taking up a co-reactant and for ordinary by-products. On balance this route takes up no HI.", "net": {"reaction": "WH2Cp2(g) + 4 H2(g) → W(s) + 5 C2H4(g)", "electronic energy, and free energy at 200, 300 and 400 °C with each gas at 1 bar, in eV": {"rev-vdW-DF2": [-0.4, -0.62, -0.79, -0.95], "r²SCAN+rVV10": [-0.53, -0.75, -0.92, -1.08], "optB88-vdW": [-0.57, -0.79, -0.96, -1.12], "RPBE": [-1.38, -1.59, -1.77, -1.93]}, "agreement": "The functionals agree on the sign at 300 °C, where they differ by up to 0.98 eV, or 88% of its mean size.", "by_other_methods": {"about": "Enthalpy at 298 K, partly from measurement. The gases and the solid's free atoms are in each method, in Gaussians, with rev-vdW-DF2's vibrations. The atoms condense by their elements' measured enthalpies of sublimation (CRC Handbook, 2000), and a compound forms from its elements in rev-vdW-DF2. It has no spin–orbit coupling, whose lowering of a heavy atom would put deposition further downhill. No rate or simulation uses it. Against the tabulated enthalpies of 12 reductions of gaseous halides and oxides by H₂, the mean absolute error was 0.46 eV (20% of the mean size) in ωB97M-V, 0.55 (23%) in ωB97M(2) and 0.35 (15%) in CCSD(T). So ωB97M-V missed our pass mark (0.5 eV and 15%). On the 26 reactions by which the slabs' methods were checked, the mean absolute error was 0.72 eV (21% of the mean size) in ωB97M-V, 0.85 (25%) in ωB97M(2) and 0.32 (9.4%) in CCSD(T). On the 3 that burn ligands, the mean absolute error was 1.68 eV (2.7% of the mean size) in ωB97M-V, 1.68 (2.7%) in ωB97M(2) and 0.32 (2.1%) in CCSD(T) (on the 1 that gave a value). No scored case had Rh or Ir.", "enthalpy_at_25_°C_eV": {"CCSD(T)": -0.16, "ωB97M-V": -0.44, "ωB97M(2)": 0.53}}}, "doses": [{"dose": "WH2Cp2", "sum": "WH2Cp2(g) → W(s) + 6 H2(g) + 5 C2*", "steps": [{"step": "WH2Cp2(g) → WH2Cp2*", "rev-vdW-DF2": [-5.02, 0.0, 3.7, 3.6, 3.6], "r²SCAN+rVV10": [-5.53, 0.0, 3.7, 3.6, 3.6], "optB88-vdW": [-4.8, 0.0, 3.7, 3.6, 3.6], "RPBE": [-2.82, 0.0, 3.7, 3.6, 3.6]}, {"step": "WH2Cp2* → WHCp2* + H*", "rev-vdW-DF2": [-0.16, 0.25, 11.5, 11.9, 12.2], "r²SCAN+rVV10": [-0.29, 0.2, 12.0, 12.3, 12.5], "optB88-vdW": [-0.1, 0.3, 11.0, 11.5, 11.8], "RPBE": [-0.23, 0.23, 11.7, 12.1, 12.3], "bonds_at_the_saddle": "W–H 2.35 Å", "log10_prefactor": 14.1}, {"step": "WHCp2* → WCp2* + H*", "rev-vdW-DF2": [-0.19, 0.14, 12.1, 12.2, 12.4], "r²SCAN+rVV10": [-0.31, 0.14, 12.1, 12.3, 12.4], "optB88-vdW": [-0.13, 0.18, 11.6, 11.9, 12.0], "RPBE": [-0.13, 0.25, 11.0, 11.3, 11.6], "bonds_at_the_saddle": "W–H 2.36 Å", "log10_prefactor": 13.5}, {"step": "WCp2* → W(cyclo[CCHCHCHCH])(Cp)* + H*", "rev-vdW-DF2": [-0.73, 0.35, 10.6, 11.0, 11.3], "r²SCAN+rVV10": [-0.8, 0.35, 10.6, 11.0, 11.3], "optB88-vdW": [-0.79, 0.42, 9.8, 10.4, 10.8], "RPBE": [-0.84, 0.43, 9.7, 10.3, 10.7], "bonds_at_the_saddle": "C–H 1.53 Å", "log10_prefactor": 14.1}, {"step": "W(cyclo[CCHCHCHCH])(Cp)* → W(Cp)* + cyclo[CCHCHCHCH]*", "rev-vdW-DF2": [0.56, 0.95, 3.0, 4.7, 6.0], "r²SCAN+rVV10": [0.37, 1.03, 2.1, 4.0, 5.3], "optB88-vdW": [0.55, 0.93, 3.2, 4.9, 6.1], "RPBE": [0.27, 0.86, 3.9, 5.5, 6.6], "bonds_at_the_saddle": "W–C 3.32 Å", "log10_prefactor": 13.1}, {"step": "W(Cp)* → W* + (Cp)*", "note": "Its lowest proposed path only rose, with no saddle, so the barrier is a lower bound for that path.", "rev-vdW-DF2": [-0.06, 0.13, 11.3, 11.3, 11.3], "r²SCAN+rVV10": [-0.09, 0.14, 11.2, 11.2, 11.2], "optB88-vdW": [0.12, 0.33, 9.1, 9.5, 9.8], "RPBE": [0.57, 0.87, 3.4, 4.8, 5.8], "log10_prefactor": 12.4}, {"step": "(Cp)* → CHCHCHCHCH*", "rev-vdW-DF2": [-0.74, 0.48, 8.3, 9.1, 9.6], "r²SCAN+rVV10": [-0.9, 0.47, 8.3, 9.1, 9.6], "optB88-vdW": [-0.66, 0.5, 8.0, 8.9, 9.5], "RPBE": [-0.61, 0.5, 8.0, 8.8, 9.4], "bonds_at_the_saddle": "C–C 1.98 Å", "log10_prefactor": 13.2}, {"step": "cyclo[CCHCHCHCH]* → CHCHCHCHC*", "rev-vdW-DF2": [-1.03, 0.41, 9.3, 10.0, 10.5], "r²SCAN+rVV10": [-1.13, 0.45, 8.9, 9.7, 10.2], "optB88-vdW": [-1.03, 0.42, 9.2, 9.9, 10.4], "RPBE": [-1.02, 0.42, 9.2, 9.9, 10.4], "bonds_at_the_saddle": "C–C 1.94 Å", "log10_prefactor": 13.6}, {"step": "CHCHCHCHCH* → CHCHCHCHC* + H*", "rev-vdW-DF2": [-0.57, 0.38, 9.8, 10.5, 10.9], "r²SCAN+rVV10": [-0.68, 0.43, 9.3, 10.1, 10.6], "optB88-vdW": [-0.63, 0.35, 10.2, 10.8, 11.2], "RPBE": [-0.68, 0.33, 10.4, 10.9, 11.3], "bonds_at_the_saddle": "C–H 1.54 Å", "log10_prefactor": 13.8}, {"step": "CHCHCHCHC* → CHCCHCHC* + H*", "times": "2", "rev-vdW-DF2": [-0.84, 0.3, 10.7, 11.1, 11.3], "r²SCAN+rVV10": [-1.01, 0.26, 11.1, 11.4, 11.6], "optB88-vdW": [-0.77, 0.37, 9.9, 10.4, 10.8], "RPBE": [-0.81, 0.38, 9.8, 10.3, 10.7], "bonds_at_the_saddle": "C–H 1.42 Å", "log10_prefactor": 13.7}, {"step": "CHCCHCHC* → CCHCHC* + CH*", "times": "2", "rev-vdW-DF2": [-0.34, 0.93, 4.2, 5.8, 7.0], "r²SCAN+rVV10": [-0.53, 0.94, 4.1, 5.8, 6.9], "optB88-vdW": [-0.33, 0.95, 4.0, 5.7, 6.9], "RPBE": [-0.42, 0.95, 4.0, 5.7, 6.9], "bonds_at_the_saddle": "C–C 2.03 Å", "log10_prefactor": 14.0}, {"step": "CCHCHC* → CCHCC* + H*", "times": "2", "rev-vdW-DF2": [-0.03, 0.98, 3.6, 5.2, 6.4], "r²SCAN+rVV10": [-0.11, 1.03, 3.1, 4.8, 6.0], "optB88-vdW": [0.05, 1.07, 2.7, 4.5, 5.7], "RPBE": [0.05, 1.08, 2.6, 4.4, 5.6], "bonds_at_the_saddle": "C–H 1.41 Å", "log10_prefactor": 13.9}, {"step": "CCHCC* → CHC* + C2*", "times": "2", "rev-vdW-DF2": [-1.31, 0.26, 10.4, 10.8, 11.1], "r²SCAN+rVV10": [-1.62, 0.16, 11.5, 11.7, 11.9], "optB88-vdW": [-1.29, 0.31, 9.8, 10.4, 10.7], "RPBE": [-1.33, 0.33, 9.7, 10.2, 10.6], "bonds_at_the_saddle": "C–C 1.80 Å", "log10_prefactor": 13.1}, {"step": "CHC* → C2* + H*", "times": "2", "rev-vdW-DF2": [-0.15, 1.0, 3.8, 5.5, 6.7], "r²SCAN+rVV10": [-0.28, 1.04, 3.5, 5.2, 6.4], "optB88-vdW": [-0.13, 1.04, 3.5, 5.2, 6.4], "RPBE": [-0.12, 1.08, 3.0, 4.9, 6.1], "bonds_at_the_saddle": "C–H 1.61 Å", "log10_prefactor": 14.3}, {"step": "CH* → C* + H*", "times": "2", "rev-vdW-DF2": [0.11, 1.28, 0.6, 2.8, 4.4], "r²SCAN+rVV10": [0.01, 1.27, 0.7, 2.9, 4.4], "optB88-vdW": [0.17, 1.33, 0.1, 2.3, 4.0], "RPBE": [0.25, 1.32, 0.2, 2.5, 4.1], "bonds_at_the_saddle": "C–H 1.58 Å", "log10_prefactor": 14.1}, {"step": "2 C* → C2*", "rev-vdW-DF2": [-0.17, 1.71, -4.8, -1.7, 0.5], "r²SCAN+rVV10": [-0.07, 1.87, -6.5, -3.1, -0.7], "optB88-vdW": [-0.24, 1.65, -4.1, -1.1, 1.0], "RPBE": [-0.37, 1.5, -2.5, 0.2, 2.2], "bonds_at_the_saddle": "C–C 2.04 Å", "log10_prefactor": 13.4}, {"step": "2 H* → H2*", "times": "6", "rev-vdW-DF2": [1.03, 1.07, 2.5, 4.6, 6.0], "r²SCAN+rVV10": [1.21, 1.23, 0.6, 3.0, 4.8], "optB88-vdW": [1.0, 1.05, 2.8, 4.7, 6.1], "RPBE": [1.01, 1.06, 2.7, 4.7, 6.1], "bonds_at_the_saddle": "H–H 1.05 Å", "log10_prefactor": 14.0}, {"step": "H2* → H2(g)", "times": "6", "rev-vdW-DF2": [0.43, 0.43, 10.3, 11.0, 11.5], "r²SCAN+rVV10": [0.58, 0.58, 8.8, 9.7, 10.4], "optB88-vdW": [0.37, 0.37, 11.0, 11.5, 11.9], "RPBE": [0.25, 0.25, 12.2, 12.6, 12.8], "log10_prefactor": 14.8}, {"step": "W* → W(s)", "reaction_energy_eV": {"rev-vdW-DF2": -1.3, "r²SCAN+rVV10": -1.36, "optB88-vdW": -1.22, "RPBE": -1.2}}]}, {"dose": "H2", "sum": "10 H2(g) + 5 C2* → 5 C2H4(g)", "steps": [{"step": "H2(g) → H2*", "times": "10", "rev-vdW-DF2": [-0.43, 0.0, 5.8, 5.7, 5.7], "r²SCAN+rVV10": [-0.58, 0.0, 5.8, 5.7, 5.7], "optB88-vdW": [-0.37, 0.0, 5.8, 5.7, 5.7], "RPBE": [-0.25, 0.0, 5.8, 5.7, 5.7]}, {"step": "H2* → 2 H*", "times": "10", "rev-vdW-DF2": [-1.03, 0.04, 13.0, 13.1, 13.0], "r²SCAN+rVV10": [-1.21, 0.02, 13.0, 13.1, 13.1], "optB88-vdW": [-1.0, 0.06, 12.9, 12.9, 12.9], "RPBE": [-1.01, 0.05, 13.0, 13.0, 13.0], "bonds_at_the_saddle": "H–H 1.05 Å", "log10_prefactor": 13.4}, {"step": "C2* + H* → CHC*", "times": "5", "rev-vdW-DF2": [0.15, 1.16, 1.2, 3.4, 4.9], "r²SCAN+rVV10": [0.28, 1.31, -0.4, 2.0, 3.7], "optB88-vdW": [0.13, 1.17, 1.1, 3.3, 4.8], "RPBE": [0.12, 1.2, 0.8, 3.0, 4.6], "bonds_at_the_saddle": "C–H 1.61 Å", "log10_prefactor": 13.6}, {"step": "CHC* + H* → C2H2*", "times": "5", "rev-vdW-DF2": [0.01, 1.15, 1.4, 3.6, 5.1], "r²SCAN+rVV10": [0.11, 1.32, -0.4, 2.1, 3.8], "optB88-vdW": [-0.02, 1.16, 1.4, 3.5, 5.0], "RPBE": [-0.02, 1.19, 1.0, 3.2, 4.8], "bonds_at_the_saddle": "C–H 1.66 Å", "log10_prefactor": 13.7}, {"step": "C2H2* + H* → CH2CH*", "times": "5", "rev-vdW-DF2": [1.31, 1.4, -2.4, 0.3, 2.2], "r²SCAN+rVV10": [1.52, 1.56, -4.1, -1.1, 1.0], "optB88-vdW": [1.26, 1.39, -2.2, 0.4, 2.3], "RPBE": [1.32, 1.41, -2.5, 0.2, 2.1], "bonds_at_the_saddle": "C–H 1.23 Å", "log10_prefactor": 12.6}, {"step": "CH2CH* + H* → C2H4*", "times": "5", "rev-vdW-DF2": [0.65, 0.96, 3.0, 4.8, 6.0], "r²SCAN+rVV10": [0.75, 1.08, 1.7, 3.7, 5.2], "optB88-vdW": [0.61, 0.95, 3.1, 4.8, 6.1], "RPBE": [0.62, 0.96, 2.9, 4.7, 6.0], "bonds_at_the_saddle": "C–H 1.65 Å", "log10_prefactor": 13.2}, {"step": "C2H4* → C2H4(g)", "times": "5", "rev-vdW-DF2": [1.88, 1.88, -3.1, 0.4, 2.8], "r²SCAN+rVV10": [2.23, 2.23, -6.9, -2.7, 0.2], "optB88-vdW": [1.7, 1.7, -1.3, 1.9, 4.1], "RPBE": [1.05, 1.05, 5.6, 7.6, 9.0], "log10_prefactor": 16.9}]}]}, "competing_reactions": {"fastest_steps_of_each_reactant_and_ligand": {"WH2Cp2*": [{"step": "WH2Cp2* → WHCp2* + H*", "values": "as above"}, {"step": "WH2Cp2* → WH2(Cp)* + (Cp)*", "rev-vdW-DF2": [-0.29, 0.46, 8.0, 8.8, 9.4], "r²SCAN+rVV10": [-0.49, 0.41, 8.6, 9.4, 9.8], "optB88-vdW": [-0.3, 0.52, 7.5, 8.4, 9.0], "RPBE": [-0.63, 0.4, 8.7, 9.4, 9.9], "bonds_at_the_saddle": "W–C 2.75 Å", "log10_prefactor": 12.9}, {"step": "WH2Cp2* → WH2(cyclo[CCHCHCHCH])(Cp)* + H*", "rev-vdW-DF2": [-0.81, 0.75, 6.8, 8.0, 8.8], "r²SCAN+rVV10": [-0.9, 0.83, 6.0, 7.3, 8.3], "optB88-vdW": [-0.81, 0.79, 6.4, 7.7, 8.6], "RPBE": [-0.84, 0.8, 6.3, 7.6, 8.5], "bonds_at_the_saddle": "C–H 1.69 Å", "log10_prefactor": 14.6}, {"step": "WH2Cp2* → WH2Cp2(g)", "rev-vdW-DF2": [5.02, 5.02, -36.2, -26.7, -20.1], "r²SCAN+rVV10": [5.53, 5.53, -41.6, -31.2, -24.0], "optB88-vdW": [4.8, 4.8, -33.9, -24.9, -18.5], "RPBE": [2.82, 2.82, -12.7, -7.4, -3.7], "log10_prefactor": 17.4}], "HI*": [{"step": "HI* → H* + I*", "rev-vdW-DF2": [-2.4, 0.02, 12.6, 12.6, 12.6], "r²SCAN+rVV10": [-2.66, 0.01, 12.7, 12.7, 12.7], "optB88-vdW": [-2.37, 0.03, 12.5, 12.5, 12.6], "RPBE": [-2.34, 0.05, 12.3, 12.4, 12.4], "bonds_at_the_saddle": "I–H 1.75 Å", "log10_prefactor": 12.8}, {"step": "HI* → HI(g)", "rev-vdW-DF2": [0.84, 0.84, 6.5, 8.0, 9.0], "r²SCAN+rVV10": [0.99, 0.99, 5.0, 6.7, 7.9], "optB88-vdW": [0.79, 0.79, 7.1, 8.4, 9.4], "RPBE": [0.26, 0.26, 12.8, 13.1, 13.1], "log10_prefactor": 15.4}], "H2*": [{"step": "H2* → 2 H*", "values": "as above"}, {"step": "H2* → H2(g)", "values": "as above"}], "(Cp)*": [{"step": "(Cp)* → CHCHCHCHCH*", "values": "as above"}, {"step": "(Cp)* → cyclo[CCHCHCHCH]* + H*", "rev-vdW-DF2": [-0.29, 0.91, 5.3, 6.8, 7.8], "r²SCAN+rVV10": [-0.45, 0.95, 4.9, 6.5, 7.5], "optB88-vdW": [-0.25, 0.95, 4.9, 6.5, 7.5], "RPBE": [-0.27, 0.94, 5.1, 6.6, 7.6], "bonds_at_the_saddle": "C–H 1.63 Å", "log10_prefactor": 14.8}]}, "the_precursor_alone": {"about": "One dose and purge of the precursor on the clean face at 400 °C, in rev-vdW-DF2's simulation.", "gases_given_off_less_taken_up_per_nm2": {"H2(g)": 8.4, "WH2Cp2(g)": -1.6, "C2H2(g)": 0.051}, "left_on_each_nm2": {"C2*": 4.7, "CCHCC*": 1.3, "CHCCHCHC*": 0.13}, "one_of_its_routes": "WH2Cp2(g) → W(s) + 2 CCHCC* + 5 H2(g) + C2*", "steps": [{"step": "WH2Cp2(g) → WH2Cp2*", "values": "as above"}, {"step": "WH2Cp2* → WHCp2* + H*", "values": "as above"}, {"step": "WHCp2* → WCp2* + H*", "values": "as above"}, {"step": "WCp2* → W(cyclo[CCHCHCHCH])(Cp)* + H*", "values": "as above"}, {"step": "W(cyclo[CCHCHCHCH])(Cp)* → W(Cp)* + cyclo[CCHCHCHCH]*", "values": "as above"}, {"step": "W(Cp)* → W* + (Cp)*", "values": "as above"}, {"step": "(Cp)* → CHCHCHCHCH*", "values": "as above"}, {"step": "cyclo[CCHCHCHCH]* → CHCHCHCHC*", "values": "as above"}, {"step": "CHCHCHCHCH* → CHCHCHCHC* + H*", "values": "as above"}, {"step": "CHCHCHCHC* → CHCCHCHC* + H*", "times": "2", "values": "as above"}, {"step": "CHCCHCHC* → CCHCHC* + CH*", "times": "2", "values": "as above"}, {"step": "CCHCHC* → CCHCC* + H*", "times": "2", "values": "as above"}, {"step": "CH* → C* + H*", "times": "2", "values": "as above"}, {"step": "2 C* → C2*", "values": "as above"}, {"step": "2 H* → H2*", "times": "5", "values": "as above"}, {"step": "H2* → H2(g)", "times": "5", "values": "as above"}, {"step": "W* → W(s)", "values": "as above"}]}, "by_thermodynamics": {"about": "Each reactant's most favourable overall reaction by itself or with the film, whatever its rate, among the calculated solids and this network's gases, by rev-vdW-DF2's free energy at 300 °C.", "WH2Cp2": {"reaction": "9 W(s) + WH2Cp2(g) → 10 WC(s) + 6 H2(g)", "electronic energy, and free energy at 200, 300 and 400 °C with each gas at 1 bar, in eV": {"rev-vdW-DF2": [-6.65, -10.3, -10.79, -11.28], "r²SCAN+rVV10": [-6.09, -9.73, -10.22, -10.72], "optB88-vdW": [-6.27, -9.92, -10.41, -10.9], "RPBE": [-3.11, -6.76, -7.25, -7.74]}, "agreement": "The functionals agree on the sign at 300 °C, where they differ by up to 3.54 eV, or 37% of its mean size."}, "HI": {"reaction": "1/2 W(s) + HI(g) → 1/2 WI2(s) + 1/2 H2(g)", "electronic energy, and free energy at 200, 300 and 400 °C with each gas at 1 bar, in eV": {"rev-vdW-DF2": [-0.63, -0.16, -0.07, 0.02], "r²SCAN+rVV10": [-0.69, -0.21, -0.12, -0.03], "optB88-vdW": [-0.75, -0.27, -0.18, -0.09], "RPBE": [-0.26, 0.22, 0.31, 0.4]}, "agreement": "The functionals disagree on the sign at 300 °C, where they differ by up to 0.49 eV, or 288% of its mean size."}, "H2": "none"}, "decomposition_in_the_gas": {"method": "Single points in Gaussian bases in our DFT code, on PBE0-D3(BJ) structures, for the single steps that a search with the learned potential OrbMol-v2 found likeliest. Saddles have transition-state theory's rates, and bonds that break without one a ceiling, from rejoining at every collision. The rates are for 10 Pa of the vapour in 100 Pa of N2, and are forward ones alone, so less is lost where the products rejoin. Surfaces, chains and routes of several steps aren't counted, and can be far faster. Against 5 measured rates of silanes' and aluminium alkyls' eliminations at high pressure, the rates were off by a mean factor of 18.1 in ωB97M-V, 19.8 in PBE0-D3(BJ) and 86.0 in r²SCAN-D4. As free-energy barriers, in ωB97M-V, 8 differences between them of over 0.2 eV (0.68 on average) were 29% off, and 100% had the right sign. So ωB97M-V missed our pass mark (tenfold, with differences under 50% off and 85% right in sign). No transition metal's rate was checked, nor the slowing at low pressure. These rates aren't in the simulation.", "WH2Cp2": {"fastest_at_400_°C": "WH2Cp2 → WCp2 + H2", "doubts": ["Some of these results are doubtful; see the notes after them."], "log10 of a ceiling on the calculated channels' forward rate per second at 200, 300 and 400 °C": {"ωB97M-V": [0.0, 3.2, 5.3], "PBE0-D3(BJ)": [-0.8, 2.5, 4.8], "r²SCAN-D4": [-0.6, 2.7, 5.0], "ωB97M(2)": [-3.0, 0.8, 3.4], "CCSD(T)": [-1.4, 2.0, 4.4]}, "notes_on_the_results": {"doubts": ["The fastest channel, WH2Cp2 → WCp2 + H2, needs a change of spin, so its real rate may be lower by many powers of ten."]}}, "HI": {"fastest_at_400_°C": "HI → H + I", "log10 of a ceiling on the calculated channels' forward rate per second at 200, 300 and 400 °C": {"ωB97M-V": [-24.1, -18.8, -15.0], "PBE0-D3(BJ)": [-24.3, -18.9, -15.1], "r²SCAN-D4": [-24.6, -19.2, -15.3], "ωB97M(2)": [-24.9, -19.4, -15.6], "CCSD(T)": [-25.1, -19.6, -15.7]}}, "H2": {"fastest_at_400_°C": "H2 → 2 H", "log10 of a ceiling on the calculated channels' forward rate per second at 200, 300 and 400 °C": {"ωB97M-V": [-39.8, -31.6, -25.8], "PBE0-D3(BJ)": [-38.0, -30.1, -24.5], "r²SCAN-D4": [-39.4, -31.3, -25.6], "ωB97M(2)": [-39.8, -31.6, -25.8], "CCSD(T)": [-40.2, -31.9, -26.1]}}}}, "simulated_growth": {"about": "Simulated every 25 °C. Growth is the metal's atoms a nm² in the last cycle, and counts from 0.15. It's unlimited, as in chemical vapour deposition, if it's over 30 or if a dose of the precursor by itself still deposits over a quarter as much after 200 to 1,900 s of it, on the shared steps, which lack any traps or routes that this cycle's add. That deposit may then still be changing, by tenfold or more. What one reactant deposits otherwise is named at about that share, and etching is a net loss of the metal. Such rates assume an endless supply of gas. Self-limited growth needn't be saturated, since the cycle may clear the residues that stop a reactant by itself. A window is where growth is self-limited, the metal's share of the deposit is within 9 at.% of the film's, the precursor doesn't go on depositing with its residues, and no foreign solid is named. One is named only if it's favoured at the end of every dose (in unlimited growth, of the precursor's), among the elements and the incomplete set of compounds, nearly all binary, that were calculated. The face also has to hold over one atom a nm² of each of its foreign elements, even if only in whole ligands, so a solid may be favoured within a window too. Of several, the one that gains most for each of its atoms is named, though another may be more stable. All four functionals put every checked deposition from a halide, a carbonyl or RuO4 too far uphill, by about half of its enthalpy's mean size, so a lack of growth, or etching, may be false even where they agree.", "doubt": "As the precursor lands, a ligand already lets go of much of its hold on the metal, so its binding includes that, and its first barriers aren't those of the whole molecule. Whether a search finds such a form is partly chance, and can make similar precursors' binding differ by over 2 eV. The precursor's carbon has no sink in the model's main runs, so any that stays shuts the face, and limits the growth by assumption. A lack of deposition by the precursor alone, or a window's upper end, is therefore no sign that it's stable. In the other limit, if its carbon can also become graphite with no barrier, which may be too easy, the precursor alone first goes on depositing at 150 °C in rev-vdW-DF2. Only bare C atoms and chains become graphite, so any other fragments can jam the face, and delay that by over 100 K.", "rev-vdW-DF2": {"outcomes": {"50 to 225 °C": "no growth of W, with solid C favoured", "250 to 650 °C": "no growth of W, with solid WC favoured"}, "°C": [100, 150, 200, 250, 300, 350, 400], "W in a cycle": [0, 0, 0, 0, 0, 0, 0], "W from the precursor alone, with no sink for its carbon": [0, 0, 0, 0, 0, 0, 0], "W from the precursor alone, if its residues can form solids, and its carbon graphite, with no barrier": [0, 0.72, 2.1, 7.6, 89, 930, 7000], "C left in broken ligands by its first dose": [18, 18, 18, 17, 17, 16, 15], "at_400_°C_where_the_cycles_give_no_growth": {"left_on_each_nm2": {"C2*": 7.0, "I*": 6.9}, "most_limiting_step": "CH2CH* + H* → C2H4*, in the dose and purge of H2. Its barrier on the bare face is 0.96 eV. Made ten times faster both ways, it raises the growth a few cycles later from 0.00097 to 0.0055, the most of 21 tried that pile up no residue. Over the last 20 of 200 more cycles the mean growth is 0.0055 with that haste, and 0.00097 without."}}, "r²SCAN+rVV10": {"outcomes": {"50 °C": "no growth of W, with solid WC favoured", "75 to 275 °C": "no growth of W, with solid C favoured", "300 to 650 °C": "no growth of W, with solid WC favoured"}, "°C": [100, 150, 200, 250, 300, 350, 400], "W in a cycle": [0, 0, 0, 0, 0, 0, 0], "W from the precursor alone, with no sink for its carbon": [0, 0, 0, 0, 0, 0, 0], "W from the precursor alone, if its residues can form solids, and its carbon graphite, with no barrier": [0, 0.017, 1.6, 3.0, 22, 220, 1900], "C left in broken ligands by its first dose": [15, 18, 18, 18, 17, 16, 16], "at_400_°C_where_the_cycles_give_no_growth": {"left_on_each_nm2": {"C2*": 7.0, "I*": 7.0}, "most_limiting_step": "CH2CH* + H* → C2H4*, in the dose and purge of H2. Its barrier on the bare face is 1.08 eV. Made ten times faster both ways, it raises the growth a few cycles later from 0.00085 to 0.0026, the most of 20 tried that pile up no residue. Over the last 20 of 200 more cycles the mean growth is 0.0026 with that haste, and 0.00085 without."}}, "optB88-vdW": {"outcomes": {"50 to 250 °C": "no growth of W, with solid C favoured", "275 to 650 °C": "no growth of W, with solid WC favoured"}, "°C": [100, 150, 200, 250, 300, 350, 400], "W in a cycle": [0, 0, 0, 0, 0, 0, 0], "W from the precursor alone, with no sink for its carbon": [0, 0, 0, 0, 0, 0, 0], "W from the precursor alone, if its residues can form solids, and its carbon graphite, with no barrier": [0, 0.89, 2.0, 6.6, 82, 880, 6200], "C left in broken ligands by its first dose": [18, 18, 18, 17, 17, 16, 16], "at_400_°C_where_the_cycles_give_no_growth": {"left_on_each_nm2": {"C2*": 7.0, "I*": 6.8}, "most_limiting_step": "CH2CH* + H* → C2H4*, in the dose and purge of H2. Its barrier on the bare face is 0.95 eV. Made ten times faster both ways, it raises the growth a few cycles later from 0.00053 to 0.0041, the most of 24 tried that pile up no residue. Over the last 20 of 200 more cycles the mean growth is 0.0041 with that haste, and 0.00053 without."}}, "RPBE": {"outcomes": {"50 to 225 °C": "no growth of W, with solid C favoured", "250 to 275 °C": "no growth of W, with solid WC favoured", "300 °C": "no growth of W, with solid C favoured", "325 to 350 °C": "no growth of W, with solid WC favoured", "375 to 400 °C": "no growth of W, with solid C favoured", "425 to 525 °C": "no growth of W, with solid WC favoured", "550 to 650 °C": "self-limited growth, with solid WC favoured"}, "°C": [100, 150, 200, 250, 300, 350, 400], "W in a cycle": [0, 0, 0, 0, 0, 0, 0.0056], "W from the precursor alone, with no sink for its carbon": [0, 0, 0, 0, 0, 0, 0], "W from the precursor alone, if its residues can form solids, and its carbon graphite, with no barrier": [0.15, 2.3, 26, 450, 5000, 37000, 100000], "C left in broken ligands by its first dose": [18, 18, 17, 16, 15, 14, 14], "at_400_°C_where_the_cycles_give_no_growth": {"left_on_each_nm2": {"C2*": 7.0, "I*": 5.0, "C*": 0.051}, "most_limiting_step": "C2H2* → C2H2(g), in the dose and purge of H2. Its barrier on the bare face is 3.84 eV. Made ten times faster both ways, it raises the growth a few cycles later from 0.0056 to 0.04, the most of 24 tried that pile up no residue. Over the last 20 of 200 more cycles the mean growth is 0.04 with that haste, and 0.0056 without."}}, "rev-vdW-DF2, if every adsorbate crowds every other": {"50 to 75 °C": "no growth of W, with solid WC favoured", "100 to 300 °C": "no growth of W, with solid C favoured", "325 to 650 °C": "no growth of W, with solid WC favoured"}, "rev-vdW-DF2, if a metal atom can join or leave the film with one halogen, as at a kink": {"50 to 225 °C": "no growth of W, with solid C favoured", "250 to 650 °C": "no growth of W, with solid WC favoured"}}, "one_simulated_cycle": {"about": "Cycle 8 of rev-vdW-DF2's simulation at 400 °C, on each nm². Only the largest amounts are given.", "doses": [{"dose": "WH2Cp2", "gases_given_off_less_taken_up": {"H2(g)": 0.0058}, "left_after_its_purge": {"C2*": 7.0, "I*": 6.9}}, {"dose": "HI", "gases_given_off_less_taken_up": {"HI(g)": -150, "H2(g)": 76, "I2(g)": 76, "I(g)": 0.89}, "left_after_its_purge": {"C2*": 7.0, "I*": 7.0}}, {"dose": "H2", "gases_given_off_less_taken_up": {"HI(g)": 0.14, "H2(g)": -0.08, "I(g)": 0.006}, "left_after_its_purge": {"C2*": 7.0, "I*": 6.9}}]}, "simulated_window_up_to_400_°C": {"rev-vdW-DF2": "none", "r²SCAN+rVV10": "none", "optB88-vdW": "none", "RPBE": "none", "agreement": "No functional has one.", "rev-vdW-DF2, if every adsorbate crowds every other": "none", "rev-vdW-DF2, if the steps whose tops weren't found have no barrier": "none", "rev-vdW-DF2, if a metal atom can join or leave the film with one halogen, as at a kink": "none"}}